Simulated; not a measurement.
{"formula": "NaCa2GaCl6", "space_group": "R3", "property": "Bader charges", "method": {"name": "r²SCAN+rVV10, with Bader's analysis of the density", "program": "our DFT code", "known_error": "In our tests on over 100 crystals, our DFT code's and VASP's mean charges of an element differed by 0.01 e in the median, and by about 0.3 e at most, in perchlorates, where our DFT code's match a calculation with all the electrons."}, "notes": ["A Bader charge is not an oxidation state: in a salt it's usually smaller, and in an alloy it also counts how the atoms share the space.", "Our own script averages the atoms' charges, and gives any maximum of the density on a bond between two like atoms of a non-metal or metalloid to those atoms.", "The remaining notes are on the crystal's structure and ground state.", "The gap of a halide in r²SCAN+rVV10 is typically 25 to 35% too narrow, by our tests."], "structure": {"cell": {"a": 7.111, "c": 18.485}, "sites": [["Na", "3a", 0, 0, 0], ["Ca", "3a", 0, 0, 0.2034], ["Ca", "3a", 0, 0, 0.6977], ["Ga", "3a", 0, 0, 0.4891], ["Cl", "9b", 0.0347, 0.3496, 0.2745], ["Cl", "9b", 0.0665, 0.7142, 0.7736]], "relaxed_in": "r²SCAN+rVV10", "starting_structure": "a calculated one from the Alexandria database"}, "values": {"mean_charges_e": {"Na": 0.89, "Ca": 1.6, "Ga": 0.75, "Cl": -0.81}, "mean_basin_volumes_Å3": {"Na": 9.6, "Ca": 13.1, "Ga": 24.7, "Cl": 34.5}}, "ground_state": {"method": "r²SCAN+rVV10", "program": "our DFT code", "energy_above_hull_meV_per_atom": 76, "magnetic_order": "none"}, "run_times": {"this_property": ["Our DFT code, r²SCAN+rVV10 single point with Bader charges (10 atoms, 162 k-points): 53 s on 4 vCPUs (Intel Xeon)."]}}